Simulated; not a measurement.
{"formula": "PdTeSe3", "space_group": "P-1", "property": "band gap", "method": {"name": "HSE06, without phonons or spin–orbit coupling, but for the values that name the coupling", "program": "dft", "known_error": "In our tests on nine compounds of Pd, Pt or Ir without moments, none an oxide, fluoride or chloride, HSE06 missed the measured gap by 0.3 eV on average, either way."}, "notes": ["The change that spin–orbit coupling makes to the gap is from HSE06 made self-consistent with it.", "Coordinates of k are in the reciprocal axes of the conventional cell."], "structure": {"cell": {"a": 5.864, "b": 6.692, "c": 6.877, "alpha": 90.09, "beta": 85.24, "gamma": 86.63}, "sites": [["Pd", "1a", 0, 0, 0], ["Pd", "1b", 0, 0, 0.5], ["Te", "2i", 0.2071, 0.4749, 0.2357], ["Se", "2i", 0.1191, 0.2409, 0.7334], ["Se", "2i", 0.1341, 0.7525, 0.7347], ["Se", "2i", 0.3771, 0.0056, 0.146]], "relaxed_in": "r²SCAN+rVV10", "starting_structure": "a calculated one from the Alexandria database"}, "values": {"band_gap_eV": 0.57, "gap_type": "indirect, but nearly direct", "valence_top_at": "zone-boundary point k = (0.5, 0.5, 0)", "conduction_bottom_at": "zone-boundary point k = (0.5, 0, 0.5)", "least_direct_gap_eV": 0.58, "least_direct_gap_at": "zone-boundary point k = (0.5, 0, 0.5)", "band_gap_with_spin_orbit_eV": 0.58, "gap_type_with_spin_orbit": "direct, or nearly so", "least_direct_gap_with_spin_orbit_eV": 0.58}, "ground_state": {"method": "r²SCAN+rVV10", "program": "dft", "energy_above_hull_meV_per_atom": 69, "band_gap_eV": 0.15, "band_gap_with_spin_orbit_eV": 0.16, "magnetic_order": "none"}, "notes_on_the_results": {"notes": ["The coupling changes the ground state's gap by at most a third, and on average narrows its direct gaps by under a third of the least one, so the bands are taken not to be inverted by it."]}, "run_times": {"this_property": ["HSE06 single point with band energies, 6 runs (10 atoms): from 17 s (16 k-points, bands at 7 k-points) to 46 s (60 k-points, bands at 10 k-points) on 16 vCPUs (AMD EPYC), summing to 2.8 min.", "HSE06 single point, 3 runs (10 atoms): from 14 s (16 k-points) to 25 s (60 k-points) on 16 vCPUs (AMD EPYC), summing to 54 s.", "HSE06+SOC single point with band energies, 2 runs (10 atoms, 36 k-points): 2.8 min (bands at 3 k-points) and 2.9 min (bands at 7 k-points) on 32 vCPUs (AMD EPYC).", "Together these used 4.0 vCPU-hours."]}}